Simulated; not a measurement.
{"material": "amorphous Ge₈₄Pb₁₆ oxide", "nominal_atomic_percent": {"Ge": 29.58, "O": 64.79, "Pb": 5.63}, "how_its_cells_were_made": "The learned potential PET-MAD-S 1.6 cooled 6 melts of about 100 atoms (starting temperature 3100 to 3700 K) at 69 to 80 K/ps, with its pressure corrected to DFT's, to 45% of their starting temperature, and then to 300 K in a few ps. VASP, in r²SCAN+rVV10 without spin, then relaxed each glass's atoms and volume at 0 K. Springs kept the hot anions from pairing. So fast a quench leaves more disorder than a real glass has, and the composition may really crystallise or unmix.", "cell": "Number 4 of 6. One cell's values scatter about the glass's.", "atoms_in_the_cell": {"Ge": 30, "O": 66, "Pb": 6}, "structure": {"method": "A learned potential's quench, last relaxed in r²SCAN+rVV10 by our DFT code.", "cubic_cell_side_angstrom": 11.55, "positions_angstrom": {"Ge": [[4.37, 8.05, 7.56], [9.45, 5.96, 2.5], [9.18, 1.84, 6.51], [3.83, 2.97, 1.82], [0.72, 6.67, 2.93], [3.65, 5.84, 5.62], [11.2, 11.21, 7.34], [0.78, 0.9, 0.05], [10.32, 3.1, 11.4], [3.75, 9.67, 4.74], [8.5, 8.41, 10.07], [8.14, 8.43, 4.04], [1.36, 0.24, 4.75], [6.46, 3.67, 2.8], [5.27, 5.68, 0.62], [2.26, 2.95, 5.99], [11.37, 9.78, 10.28], [6.48, 10.72, 10.59], [11.06, 4.23, 4.9], [0.58, 3.09, 2.41], [4.03, 0.8, 11.19], [9.88, 10.96, 4.74], [8.32, 5.39, 11.23], [5.77, 10.75, 6.89], [1.54, 7.46, 8.8], [5.25, 7.51, 3.29], [6.44, 1.77, 8.74], [0.55, 6.97, 5.81], [7.6, 8.43, 7.03], [7.62, 1.73, 0.22]], "O": [[2.32, 1.71, 4.69], [3.13, 8.23, 8.84], [10.85, 6.76, 1.86], [0.56, 4.98, 3.49], [7.65, 1.94, 7.29], [4.92, 10.85, 5.31], [0.24, 7.79, 4.25], [4.33, 4.05, 0.51], [1.17, 0.05, 6.51], [11.23, 3.92, 1.11], [0.74, 7.93, 7.27], [10.31, 10.15, 6.28], [9.44, 4.27, 10.42], [4.89, 6.2, 4.42], [3.58, 8.46, 5.99], [5.74, 3.29, 7.99], [11.23, 2.72, 3.85], [8.66, 8.09, 8.36], [11.53, 2.1, 10.56], [7.18, 3.64, 4.36], [8.65, 4.93, 1.34], [2.34, 10.5, 4.17], [5.28, 7.4, 1.54], [6.12, 7.55, 7.25], [2.83, 2.37, 7.53], [3.94, 6.44, 11.23], [8.97, 6.98, 10.93], [9.52, 5.01, 3.96], [2.32, 0.72, 10.72], [3.63, 4.06, 5.62], [6.12, 5.26, 2.17], [4.0, 6.22, 7.29], [9.65, 9.67, 10.41], [0.73, 8.3, 10.19], [4.66, 1.7, 9.84], [3.98, 1.3, 1.29], [5.32, 0.79, 7.44], [4.83, 3.06, 3.22], [0.75, 3.71, 6.13], [4.74, 10.73, 11.01], [7.17, 0.05, 0.4], [6.59, 5.48, 10.95], [8.28, 7.23, 2.82], [0.83, 1.42, 1.7], [1.51, 5.82, 9.24], [6.81, 2.54, 1.53], [6.94, 0.0, 9.14], [9.02, 9.89, 3.68], [0.31, 10.67, 8.84], [8.52, 7.8, 5.65], [7.38, 10.13, 6.6], [6.93, 9.03, 10.53], [6.41, 8.6, 4.06], [2.04, 6.88, 1.84], [8.92, 0.81, 5.1], [0.25, 10.78, 0.09], [9.68, 3.44, 6.0], [11.38, 11.47, 3.99], [10.37, 1.16, 7.61], [10.87, 5.76, 5.97], [4.9, 9.75, 8.01], [2.06, 6.29, 5.18], [2.26, 3.6, 2.19], [3.94, 8.72, 3.28], [9.32, 1.86, 0.56], [7.26, 2.45, 10.22]], "Pb": [[8.17, 5.13, 5.84], [3.93, 4.01, 8.95], [1.89, 5.31, 11.47], [3.01, 0.23, 8.28], [5.55, 2.45, 5.7], [3.35, 8.44, 0.67]]}}, "density": {"method": "The volume that VASP's r²SCAN+rVV10 gave after the learned potential's quench.", "known_error": "It was 4% from the measured density (root mean square) in 45 oxide glasses and dense films.", "g_per_cm3": 4.83}, "thermal_conductivity": {"method": "Calculated by the harmonic theory of Allen and Feldman, in r²SCAN+rVV10 without spin, by our plane-wave PAW DFT code. That relaxed the cell's atoms again at its volume, to 0.003 eV/Å, and found its force constants by perturbation theory, at 500 eV and Γ. They were interpolated to 4×4×4 wavevectors, with the long-ranged forces of the Born charges. A mode's diffusivity sums its couplings to the others by the heat flux, and we gave that sum's delta function a Gaussian's standard deviation of 1 meV, which is four spacings of the lower half of the modes. The modes have Bose–Einstein statistics, and the structure is frozen at every temperature. Anharmonicity, the long free paths of sound waves, any electrons' heat and a film's interfaces are left out.", "known_error": "It usually reads low, and it failed its check on films. For about 55 bulk oxide glasses at room temperature, it gave a median 0.8 of the measured value, and 0.65 to 1.1 for eight in ten. About a quarter of those were measured as diffusivities, which we multiplied by our own heat capacities. For 19 oxide and nitride films the median was 0.8 too, but that range was 0.5 to 1.6, and it predicted the changes between one laboratory's films no better than assuming none. In–Zn and In–Ga–Zn oxides read 0.45 to 0.75, and no oxide of Hf or Zr could be checked. Other temperatures are nearly unchecked, and the cold values can be much lower still, as Si₃N₄'s was at 100 K.", "at_300_k_w_per_m_k": 0.517, "along_x_y_and_z_at_300_k_w_per_m_k": [0.65, 0.499, 0.403], "by_temperature_w_per_m_k": {"100 K": 0.32, "150 K": 0.403, "200 K": 0.455, "250 K": 0.491, "300 K": 0.517, "400 K": 0.552, "500 K": 0.573, "600 K": 0.585}}, "dielectric_response": {"method": "Perturbation theory in r²SCAN+rVV10 by our DFT code, on a shifted 2×2×2 mesh, with the ions' part from the harmonic modes at Γ. One soft mode can dominate that part in a cell.", "known_error": "These weren't themselves checked against measurements. In 356 oxide cells both constants were a median 2% above those of a method in VASP, whose static constant erred by about 25% against measured oxides. That one was 1.6 to 1.8 times too high for five of nine films with much La or Zr, and only 0.4 to 0.6 of the four highest measured constants, those of Nb₂O₅, SrTa₂O₆, LaLuO₃ and a bismuth borate.", "electronic_dielectric_constant": 3.15, "static_dielectric_constant": 9.45, "mean_born_charges_e": {"Ge": 3.4, "O": -1.81, "Pb": 2.89}}, "run_times": ["r²SCAN+rVV10 relaxation, perturbation theory with a field and Allen–Feldman sums in our DFT code (102 atoms): 728 s on 16 vCPUs (AMD EPYC)."]}